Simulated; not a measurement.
{"formula": "Cs3Np3ZrS8", "space_group": "R-3m", "property": "electric field gradients and quadrupole couplings", "method": {"name": "r²SCAN+rVV10", "program": "dft", "known_error": "In our tests on 74 crystals, none a known magnet or with a U, 83 quadrupole couplings lay typically 10% from the measured ones, but small ones can be far off, and in four salts with nearly degenerate d orbitals Fe's Mössbauer splittings were mostly 1.6 to 3 times too large."}, "notes": ["The gradients are for atoms at rest. Vzz is the tensor's principal value of largest size. A coupling is the size of eQVzz/h, for the isotope's tabulated quadrupole moment Q (Stone, IAEA, INDC(NDS)-0833, 2021). A site's number counts its element's sites in the structure's order.", "Spin–orbit coupling is left out, which can move the gradients at and beside Np. In our tests it moved some heavy elements' by next to nothing, and Bi's in Bi₂Se₃ by over half.", "The gradients are those of the magnetic state, whose order, uneven filling of the orbitals or slight distortion can give a site a gradient or an asymmetry that the structure's symmetry forbids. Where it makes a site's atoms differ, the largest is given. An NQR line leaves out the hyperfine field of that order, which would split it.", "The remaining notes are on the crystal's structure and ground state.", "A partly filled 5f shell has several states in r²SCAN, and a calculation can end in one that is up to 0.1 eV per atom above the lowest, with another gap and another ranking of the magnetic orders.", "The ground state's moments on neptunium are the spins alone, without the orbital moments that spin–orbit coupling brings. The real moments on neptunium, and their order, may be quite different, or they may vanish.", "r²SCAN puts the filled 5f levels of neptunium too high and the empty ones too low, so the real gap may be much wider than r²SCAN's.", "With spin–orbit coupling a gap in r²SCAN+rVV10 is usually too narrow, so it needn't be nearer the real one than the gap without.", "r²SCAN+rVV10 can choose the wrong magnetic order, or give one to a crystal that really has none."], "caution": "The crystal's structure or ground state is in some doubt; see the notes after the results.", "structure": {"cell": {"a": 8.112, "c": 24.395}, "sites": [["Cs", "9d", 0.5, 0, 0.5], ["Np", "9e", 0.5, 0, 0], ["Zr", "3a", 0, 0, 0], ["S", "6c", 0, 0, 0.2716], ["S", "18h", 0.1556, 0.8444, 0.0588]], "relaxed_in": "r²SCAN+rVV10", "starting_structure": "a calculated one from the Alexandria database"}, "values": {"sites": {"Cs": {"Vzz_1e21_V_per_m2": -15.5, "asymmetry": 0.35, "isotope": "133Cs", "quadrupole_coupling_size_MHz": 1.28, "highest_NQR_line_MHz": 0.271}, "Np": {"Vzz_1e21_V_per_m2": null}, "Zr": {"Vzz_1e21_V_per_m2": 1.04, "asymmetry": 0.0, "isotope": "91Zr", "quadrupole_coupling_size_MHz": 4.43, "highest_NQR_line_MHz": 1.33}, "S1": {"Vzz_1e21_V_per_m2": 1.38, "asymmetry": 0.0, "Vzz_axis": "along c", "isotope": "33S", "quadrupole_coupling_size_MHz": 2.32, "highest_NQR_line_MHz": 1.16}, "S2": {"Vzz_1e21_V_per_m2": 1.82, "asymmetry": 0.53, "Vzz_axis": "towards a neighbouring Zr", "isotope": "33S", "quadrupole_coupling_size_MHz": 3.06, "highest_NQR_line_MHz": 1.6}}}, "ground_state": {"method": "r²SCAN+rVV10", "program": "dft", "energy_above_hull_meV_per_atom": 21, "magnetic_order": "ferromagnetic", "kind_of_order_is_decided_in_this_method": false}, "notes_on_the_results": {"notes": ["In 10²¹ V/m², Vzz comes out as +22.4 (asymmetry 0.02) at Np. That isn't given as a value, since the f shell may be partly filled, and this calculation can't be relied on for which of its orbitals are filled.", "By Löwdin's projections, S1's p orbital along the axis of Vzz holds 1.53 electrons, and the two across it 1.56 each on average; S2's p orbital along the axis of Vzz holds 1.56 electrons, and the two across it 1.56 each on average. These counts move charge from anions to cations, so they compare only between sites with like neighbours, and to about 0.03 electron. In our tests an imbalance of under 0.2 electron followed the gradient poorly.", "The remaining notes are on the crystal's structure and ground state.", "The magnetic order is undecided, since the lowest states are too close to rank with confidence.", "The gap depends on the order: in r²SCAN+rVV10 and on the same k-points, another state, with opposed spins and no net moment, has a gap that is 0.10 eV wider."]}, "run_times": {"this_property": ["r²SCAN+rVV10 single point with electric field gradients (15 atoms, 98 k-points, spin-polarised): 2.0 min on 16 vCPUs (Intel Xeon).", "r²SCAN+rVV10 single point (15 atoms, 98 k-points, spin-polarised): 76 s on 16 vCPUs (Intel Xeon).", "Together these used 53 vCPU-minutes."]}}